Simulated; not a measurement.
{"formula": "SrHfO3", "space_group": "Pnma", "property": "relaxed structure and ground state", "method": {"name": "HSEsol", "program": "dft", "in_general": "The crystal is relaxed with density functional theory in a plane-wave PAW code, using HSEsol, a hybrid of PBEsol with a quarter of exact exchange at short range, with spin. DFT starts from a learned potential's guess (PET-MAD or PET-OMat) where that lies near the starting structure, and from the starting structure too where the guess goes far. A few collinear magnetic orders are tried wherever a moment survives, and the relaxation keeps the starting symmetry unless such an order lowers it. All this is at 0 K, for perfectly ordered crystals, without zero-point energy, spin–orbit coupling, a Hubbard U or long-range dispersion forces. Here r²SCAN relaxes each crystal first and searches its magnetic orders. HSEsol then relaxes it again on a coarser k-mesh, and its energy is corrected to the usual mesh by the change that r²SCAN shows between the two. In HSE06, where we tested it, that leaves an error of about 2 meV per atom in an insulator, and up to 20 in a metal. Where both functionals give a crystal no moments and a gap of over 0.15 eV, and r²SCAN shows that the coarser mesh displaces its structure, that is corrected in the same way.", "caveats": ["HSEsol keeps HSE06's screening length, which HSE06's authors chose partly by its agreement with 13 solids' measured band gaps, and this crystal may have been among them."]}, "values": {"volume_Å3_per_atom": 13.33, "density_g_per_cm3": 7.83, "formation_energy_eV_per_atom": -3.556, "band_gap_eV": 5.81, "least_direct_gap_eV": 5.81, "magnetic_order": "none"}, "structure": {"cell": {"a": 5.757, "b": 8.098, "c": 5.718}, "sites": [["Sr", "4c", 0.0288, 0.25, 0.4935], ["Hf", "4a", 0, 0, 0], ["O", "4c", 0.4829, 0.25, 0.5722], ["O", "8d", 0.2163, 0.5381, 0.7161]], "relaxed_in": "HSEsol", "starting_structure": "a calculated one from the Materials Project", "before_relaxation": {"space_group": "Pnma", "cell": {"a": 5.777, "b": 8.141, "c": 5.761}, "sites": [["Sr", "4c", 0.0244, 0.25, 0.4948], ["Hf", "4a", 0, 0, 0], ["O", "4c", 0.4866, 0.25, 0.5663], ["O", "8d", 0.2193, 0.5348, 0.7193]]}}, "notes_on_the_results": {"notes": ["Relaxed SrHfO₃: space group Pnma, 20 atoms in the primitive cell, 13.33 Å³ per atom, 7.83 g/cm³", "Neighbours: Sr has 10 O at 2.50 to 3.25 Å [2 more O at 3.38 Å]. Hf has 6 O at 2.07 Å [HfO₆ octahedron]. O1 has 2 Hf at 2.07 Å (156° apart) and 4 Sr (2 at 2.50 to 2.65 and 2 at 3.17 to 3.25 Å). O2 has 2 Hf at 2.07 Å (157° apart) and 3 Sr (1 at 2.52, 1 at 2.76 and 1 at 2.87 Å). The shortest Sr–Hf distance is 3.39 Å.", "Formation energy: −3.556 eV per atom, from fcc Sr (space group Fm-3m, ferromagnetic in the lowest state that our search found in HSEsol, unlike the real metal), hcp Hf (space group P6_3/mmc) and O₂ molecules.", "Magnetism: no moments.", "r²SCAN had relaxed the crystal to 13.65 Å³ per atom.", "Band gap (HSEsol): 5.81 eV, direct, at Γ. On this structure r²SCAN's gap is 4.83 eV, and direct."]}, "run_times": {"this_calculation": ["r²SCAN single point, 4 runs (20 atoms): from 5 s (18 k-points) to 16 s (150 k-points) on 4 vCPUs (AMD EPYC), summing to 48 s.", "r²SCAN relaxation (20 atoms, 36 k-points, 4 steps): 44 s on 4 vCPUs (Intel Xeon).", "HSEsol relaxation (20 atoms, 18 k-points, 6 steps): 2.8 min on 16 vCPUs (AMD EPYC).", "r²SCAN single point with band energies (20 atoms, 36 k-points, bands at 72 k-points): 10 s on 16 vCPUs (Intel Xeon).", "r²SCAN single point with band energies (20 atoms, 36 k-points, bands at 4 k-points): 7 s on 4 vCPUs (AMD EPYC).", "HSEsol single point with band energies (20 atoms, 24 k-points, bands at 2 k-points): 86 s on 16 vCPUs (Intel Xeon).", "Together these used 78 vCPU-minutes."]}}